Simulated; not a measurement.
{"formula": "K3AlP2", "space_group": "P-1", "property": "point defect", "of": {"defect": "Al on P's site", "site": ["P", "2i", 0.4954, 0.828, 0.318]}, "method": {"name": "r²SCAN+rVV10 supercell at one k-point, searched from several starting structures in PBEsol, corrected for its size, and set against HSE06's band edges", "program": "VASP 6.6.1, with our DFT code for the band edges and the permittivity, and pydefect 0.10.1 for the correction"}, "caution": "Some of these results are doubtful; see the notes after them.", "values": {"host_band_gap_eV": 1.41, "stable_charges": [1, 0, -1], "transition_levels": [{"charges": "+1/0", "above_valence_band_eV": 0.09, "below_conduction_band_eV": 1.32}, {"charges": "0/-1", "above_valence_band_eV": 0.81, "below_conduction_band_eV": 0.6}], "formation_energy_with_fermi_level_at_valence_band_top_eV": {"+1": 1.71, "0": 1.79, "-1": 2.6, "-2": 4.38}, "formation_energy_with_fermi_level_in_mid_gap_eV": 1.79, "growth_for_these_energies": {"favours_the_defect": "most", "chemical_potentials_from_elements_at_0_K_eV": {"Al": -0.31, "P": -1.75}, "in_equilibrium_with": ["elemental K", "solid K₃Al₂P₃ (structure by analogy)"]}, "opposite_growth": {"chemical_potentials_from_elements_at_0_K_eV": {"Al": -1.2, "P": -0.86}, "in_equilibrium_with": ["solid K₃Al₂P₃ (structure by analogy)", "solid K₅P₄ (structure by analogy)"], "adds_to_formation_energy_eV": 1.79}, "unpaired_electrons": {"+1": 1, "0": 2, "-1": 1}, "capture_of_a_carrier": {"charge_before": -1, "captures": "hole", "zero_phonon_line_eV": 0.81, "relaxation_energy_eV": 0.3, "mean_phonon_energy_meV": 30, "huang_rhys_factor": 10.0, "classical_barrier_to_nonradiative_capture_eV": 0.21, "emission_peak_if_radiative_eV": 0.51, "emission_width_at_300_K_eV": 0.31}}, "structure": {"cell": {"a": 8.789, "b": 11.744, "c": 15.141, "alpha": 72.58, "beta": 73.25, "gamma": 71.86}, "sites": [["K", "2i", 0.0134, 0.3792, 0.0851], ["K", "2i", 0.0092, 0.425, 0.6597], ["K", "2i", 0.0367, 0.0813, 0.2432], ["K", "2i", 0.1552, 0.0842, 0.807], ["K", "2i", 0.1785, 0.9197, 0.4719], ["K", "2i", 0.2809, 0.2485, 0.8818], ["K", "2i", 0.31, 0.7624, 0.1821], ["K", "2i", 0.3222, 0.398, 0.194], ["K", "2i", 0.326, 0.6217, 0.482], ["K", "2i", 0.3371, 0.573, 0.7448], ["K", "2i", 0.4642, 0.9004, 0.6504], ["K", "2i", 0.4796, 0.1075, 0.0874], ["Al", "2i", 0.0927, 0.8574, 0.9912], ["Al", "2i", 0.1399, 0.2669, 0.4462], ["Al", "2i", 0.3434, 0.6114, 0.9904], ["Al", "2i", 0.3491, 0.2213, 0.5748], ["P", "2i", 0.0126, 0.7072, 0.6568], ["P", "2i", 0.0911, 0.6615, 0.1056], ["P", "2i", 0.1363, 0.1286, 0.5918], ["P", "2i", 0.1722, 0.0128, 0.0377], ["P", "2i", 0.2805, 0.7803, 0.8576], ["P", "2i", 0.3422, 0.3688, 0.4307], ["P", "2i", 0.406, 0.4092, 0.9604], ["P", "2i", 0.4954, 0.828, 0.318]], "relaxed_in": "r²SCAN+rVV10", "starting_structure": "a measured one from the Crystallography Open Database"}, "ground_state": {"method": "r²SCAN+rVV10", "program": "our DFT code", "energy_above_hull_meV_per_atom": 0, "magnetic_order": "none"}, "notes_on_the_results": {"notes": ["Charges from +2 to −2 were calculated, in a supercell of 96 atoms whose images lie 12.3 Å apart. There, at one mean-value k-point, away from Γ, VASP relaxed 18 defect structures with PBEsol, and then, with r²SCAN+rVV10, the best at each charge that the defect held. A relaxation stops, often at its first step in the second functional, once it is predicted to gain under 4 meV more in the first or 8 meV in the second, and that gain is counted. One that runs out of steps may have up to 50 meV left. The size correction (after Kumagai and Oba) uses a static permittivity of 8.7 to 13.0 by axis. Of three sites it is on the one that is lowest at a charge of −2, by 1.33 and 1.33 eV in PBEsol. Its other charges were started only there, and on another site its levels may differ. Of the eight sites that P has, only three were calculated.", "Aligned by the mean electrostatic potential, HSE06's valence-band top lies 0.29 eV below r²SCAN+rVV10's, and its conduction-band bottom 0.11 eV above r²SCAN+rVV10's, whose gap is 1.01 eV with the supercell's settings. Unless it is said below, a deep level stays put while those edges move, so its depth changes by that edge's shift.", "At a charge of −1, with one unpaired electron and 60% of the atoms' spin on one Al and two K, it has 1 Al at 2.52 Å and 6 K at 3.35 to 3.57 Å, where P had 1 Al at 2.25 Å and 6 K at 3.20 to 3.50 Å. At a charge of 0, with two unpaired electrons and 41% of the atoms' spin on one Al and one K, it has 1 Al at 2.58 Å and 6 K at 3.34 to 3.64 Å, where P had 1 Al at 2.25 Å and 6 K at 3.20 to 3.50 Å. At a charge of +1, with one unpaired electron and 55% of the atoms' spin on one Al, one K and one P, it has 1 Al at 2.46 Å, 1 P at 2.61 Å and 2 K at 3.33 to 3.44 Å, where P had 1 Al at 2.25 Å and 2 K at 3.20 to 3.40 Å, and lies 0.5 Å off the site, and one Al atom has moved 1.3 Å off its site.", "At a charge of −1 the defect can capture a hole from the valence-band top, which frees 0.81 eV. The atoms then move, by 2.4 amu^½ Å in mass-weighted distance, and give 0.30 eV to phonons, so the emission peaks at 0.51 eV. Of that relaxation, 0.15 eV is the correction for the cell's size, mostly for the ions' polarisation beyond it. The motion and its forces are only those within the cell. By the forces that set off that motion, the phonons' mean energy is 30 meV, and so the Huang–Rhys factor is 10. That makes the band 0.23 eV wide at half its height in the cold, and 0.31 eV at 300 K. The two states' parabolas cross 0.21 eV up, which is the classical barrier to capture without light. Any error in HSE06's gap passes into these energies. Stiff modes rule the phonons' mean energy, so the Huang–Rhys factor is a lower bound. The hole is taken from its band's edge, though by this method it first traps itself in this crystal, by perhaps 0.18 eV, which would lower the zero-phonon line by as much. In our tests in GaN, this method's emission peaks were 0.15 to 0.9 eV too low.", "These numbers aren't settled, and are only for information. With the Fermi level at the valence-band top, the formation energy came out at 1.96 eV at a charge of +2.", "The level (+1/0) lies inside r²SCAN's own valence band, and would leave the gap if it moved with that edge to HSE06's. The level (+1/0) lies so near the valence-band top that the charge +1 may not be stable. By this method, the last hole at a charge of +1 is bound hardly more deeply, if at all, than one that traps itself in the perfect crystal, which gains perhaps 0.18 eV with its self-interaction avoided. So it may belong or pass to the host, and that charge may not be stable. Each charge's spin was chosen at a k-point that splits degenerate levels, and in PBEsol unless another came close there, so a higher one may be the true one. Only the nearest neighbours are listed, so longer bonds may be left out.", "The remaining notes are on the crystal's structure and ground state.", "An estimate puts this formula's other structure higher. It rests on a stored DFT result in our DFT code's r²SCAN, shifted by a fit to the scale of our DFT code's r²SCAN+rVV10. Only the shift depends on a structure that a learned potential relaxed.", "At its size, the gap in r²SCAN+rVV10 is typically 20 to 40% too narrow, by our tests, and can be under half the real one."], "on_the_method": {"known_error": "This sort of defect wasn't checked systematically, but donors' levels deeper than 0.1 eV were 0.4 eV from measured ones on average, and anion vacancies' 0.6 eV; formation energies were 0.5 eV off for Schottky and Frenkel pairs, nearly all in halides, and a like calculation of neutral oxygen vacancies was 0.8 eV off."}}, "run_times": {"this_property": ["Our DFT code, r²SCAN single point, 2 runs (48 atoms): 13 s (8 k-points) and 27 s (32 k-points) on 16 vCPUs (AMD EPYC).", "Our DFT code, r²SCAN single point with band energies, 3 runs (48 atoms): from 16 s (8 k-points, bands at 7 k-points) to 35 s (8 k-points, bands at 40 k-points) on 16 vCPUs, summing to 72 s.", "Our DFT code, HSE06 single point (48 atoms, 4 k-points): 3.8 min on 32 vCPUs (Intel Xeon).", "Our DFT code, r²SCAN DFPT Γ-point phonons, permittivity and Born charges with their ground state (48 atoms, 18 k-points, further k-points of its own for the field's response): 13 min on 16 vCPUs (Intel Xeon).", "pydefect, finite-size charge corrections, 19 runs: 2 to 3 s each on 4 vCPUs, summing to 42 s.", "Its runs, timed or not, include those on the perfect crystal, and any on an element, but not those behind its hull of competing phases."]}}